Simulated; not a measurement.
{"formula": "LiVCl2F4", "space_group": "I4/mmm", "property": "relaxed structure and formation energy", "method": {"name": "r²SCAN+rVV10", "program": "dft", "known_error": "On layered crystals in our tests, it missed measured formation enthalpies by 0.08 eV per atom and volumes by 1.9% on average; but in 131 F-rich crystals, r²SCAN+rVV10, mostly without a U, made every volume smaller than the measured one, by 6% on average. Its competing phases and elements may have used any of our builds. Put on one zero, their energies agreed within 0.13 meV per atom in nine of ten, but about one magnetic run in fifty ended in another state."}, "notes": ["The hull is built from a list of measured and predicted phases of these elements, in the same method. Most of those were relaxed by a learned potential and then loosely by DFT, which in a few left the potential's cell as it was.", "In our tests the cohesive energies of 22 transition metals missed by 0.4 eV per atom on average, and a compound carries its elements' errors in proportion.", "The formation energy is relative to bcc Li, bcc V, Cl₂ molecules and F₂ molecules.", "Our list of phases has no other structure of this formula, so none was compared.", "The gap of a halide in r²SCAN+rVV10 is typically 25 to 35% too narrow, by our tests."], "values": {"formation_energy_eV_per_atom": -2.512, "energy_above_hull_meV_per_atom": 56, "cohesive_energy_eV_per_atom": 4.1, "band_gap_eV": 1.45, "gap_is_direct": true, "least_direct_gap_eV": 1.45, "density_g_per_cm3": 2.52, "volume_Å3_per_atom": 16.88, "magnetic_order": "none", "dimensions_of_bonding": 3, "is_polar": false, "nearest_neighbours_Å": {"V–F": 1.79, "Li–F": 1.91, "V–Cl": 2.23}, "neighbours": {"Li": "4 F at 1.91 Å and 2 Cl at 2.69 Å [LiF₄Cl₂ octahedron]", "V": "4 F at 1.79 Å and 2 Cl at 2.23 Å [VF₄Cl₂ octahedron]", "Cl": "1 V at 2.23 Å and 1 Li at 2.69 Å", "F": "1 V at 1.79 Å and 1 Li at 1.91 Å"}, "shortest_distances_of_other_pairs_Å": {"Li–V": 3.7}, "lowest_mixture_of_other_formulas": [{"formula": "Li2VF6", "space_group": "P4_2/mnm", "share_of_atoms": 0.562, "formation_energy_eV_per_atom": -3.236, "structure_is_from": "the Materials Project"}, {"formula": "VCl5", "space_group": "P-1", "share_of_atoms": 0.188, "formation_energy_eV_per_atom": -1.276, "structure_is_from": "the Materials Project"}, {"formula": "VF4", "space_group": "P2_1/c", "share_of_atoms": 0.156, "formation_energy_eV_per_atom": -3.133}, {"formula": "Cl2", "space_group": "Cmce", "share_of_atoms": 0.094, "formation_energy_eV_per_atom": -0.207, "structure_is_from": "the Materials Project"}], "energy_above_that_mixture_meV_per_atom": 56}, "structure": {"cell": {"a": 5.238, "c": 9.845}, "sites": [["Li", "2a", 0, 0, 0], ["V", "2b", 0, 0, 0.5], ["Cl", "4e", 0, 0, 0.2731], ["F", "8h", 0.2585, 0.2585, 0]], "relaxed_in": "r²SCAN+rVV10", "before_relaxation": {"source": "a calculated one, made by putting other elements into a structure from the Materials Project or the Crystallography Open Database and relaxing it with the learned potential PET-OMat", "space_group": "C2/m", "cell": {"a": 11.891, "b": 5.322, "c": 5.358, "beta": 115.87}, "sites": [["Li", "2a", 0, 0, 0], ["V", "2d", 0, 0.5, 0.5], ["Cl", "4i", 0.2894, 0, 0.2874], ["F", "8j", 0.0024, 0.2569, 0.2603]]}}, "notes_on_the_results": {"notes": ["DFT reaches this structure both by itself and after a learned potential has taken the relaxation's first steps. No distortion of lower symmetry was looked for, except any that an order of spins or orbitals brings, so the crystal may be unstable against one.", "The crystal's relaxation began in space group C2/m with 8 atoms in the primitive cell, and ended within 0.03 Å of the higher symmetry of space group I4/mmm.", "Through its 2 Cl and 4 F, Li shares corners with 6 V. Through its 2 Cl and 4 F, V shares corners with 6 Li.", "The crystal's strongest bonds, judged by their lengths, formed layers before its relaxation, and now form a three-dimensional network. A bond that joins them, Li–Cl, has shortened from 3.10 to 2.69 Å.", "No moments survive from a start with parallel spins.", "The band gap is direct, at the zone-boundary point k = (0.5, 0.5, 0). Here k is in the reciprocal axes of the conventional cell."]}, "run_times": {"relaxation_and_ground_state": ["r²SCAN+rVV10 single point, 2 runs (8 atoms, 60 k-points, spin-polarised): 11 to 12 s each on 4 vCPUs (Intel Xeon).", "r²SCAN+rVV10 relaxation, 4 runs (8 atoms): from 7 s (50 k-points, 2 steps) to 15 s (60 k-points, 8 steps) on 4 vCPUs (Intel Xeon), summing to 40 s.", "r²SCAN+rVV10 relaxation (8 atoms, 288 k-points, 2 steps): 6 s on 16 vCPUs (Intel Xeon).", "r²SCAN+rVV10 single point with band energies (8 atoms, 72 k-points, bands at 143 k-points): 7 s on 16 vCPUs (Intel Xeon).", "r²SCAN+rVV10 single point with band energies (8 atoms, 72 k-points, bands at 39 k-points): 9 s on 4 vCPUs (Intel Xeon).", "Together these used 8.3 vCPU-minutes."]}}